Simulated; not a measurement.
{"formula": "Y3CuS", "space_group": "Pnma", "property": "plasma frequency and Fermi velocity", "method": {"name": "r²SCAN", "program": "The DFT code and BoltzTraP2 26.3.1", "known_error": "In our tests on 28 metals, its plasma frequencies missed the measured ones by 13% in the median and were mostly too high, most of all in the magnets Fe and FeSn, at 1.7 and 2.6 times the measured."}, "notes": ["BoltzTraP2 interpolated the bands from 546 irreducible k-points. The sums over the Fermi surface are at 300 K, without spin–orbit coupling. The plasma frequency is Drude's, unscreened. All electrons are taken to have one mean free path λ, which isn't calculated. Correlations that make electrons heavier are left out."], "structure": {"cell": {"a": 8.867, "b": 3.785, "c": 14.55}, "sites": [["Y", "4c", 0.0061, 0.25, 0.1114], ["Y", "4c", 0.1595, 0.25, 0.5566], ["Y", "4c", 0.325, 0.25, 0.791], ["Cu", "4c", 0.3976, 0.25, 0.1997], ["S", "4c", 0.1836, 0.25, 0.9577]], "relaxed_in": "r²SCAN", "starting_structure": "a calculated one from the Alexandria database"}, "values": {"plasma_frequency_eV": 1.82, "rms_fermi_velocity_1e5_m_per_s": 2.67, "resistivity_times_mean_free_path_1e-16_ohm_m2": 42.6, "lowest_plasma_frequency_eV": 0.97, "highest_plasma_frequency_eV": 2.76, "resistivity_times_mean_free_path_along_best_axis_1e-16_ohm_m2": 19.0, "resistivity_times_mean_free_path_along_worst_axis_1e-16_ohm_m2": 123}, "ground_state": {"method": "r²SCAN", "program": "dft", "energy_above_hull_meV_per_atom": 59, "magnetic_order": "none"}, "notes_on_the_results": {"notes": ["The plasma frequency is 2.76 eV along b, 1.14 along a and 0.97 along c, with a root mean square of 1.82. On their own k-mesh, these sums have 0.43 states per eV and atom at the Fermi level.", "The resistivity times λ is 19.0 × 10⁻¹⁶ Ω m² along b, 102 along a and 123 along c, with a harmonic mean of 42.6."]}, "run_times": {"this_property": ["r²SCAN single point with band energies, 7 runs (20 atoms, 96 k-points): from 15 s (bands at 42 k-points) to 70 s (bands at 546 k-points) on 16 vCPUs, summing to 5.0 min.", "BoltzTraP2, band interpolation and Boltzmann transport, 4 runs (20 atoms, 13 bands): from 3 s (42 irreducible k-points) to 4 s (546 irreducible k-points) on 4 vCPUs (AMD EPYC), summing to 13 s.", "Together these used 81 vCPU-minutes."]}}